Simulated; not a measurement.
{"formula": "Ca8NiZn2", "space_group": "C2/m", "property": "orbital make-up of the electronic states", "method": {"name": "r²SCAN, with Löwdin's projections of the states", "program": "our DFT code", "known_error": "In our tests on 61 crystals, our DFT code and VASP agreed within 0.05 eV on a centre and 1 point on a share nine times in ten, but another choice of orbitals often changes a share by 10 to 60% of itself, and typically moves a centre by 0.1 eV, or by 0.3 for an early metal's d and 0.7 for a metal's p."}, "notes": ["Our DFT code projects the states on free atoms' orbitals, made orthogonal by Löwdin's method, and our own script averages over energy, so counts and shares are approximate.", "A shell's centre is the mean energy of the middle 80% of its filled states, over all its element's atoms, and its marks are the means around their 10% and 90% points. Its count includes its share of the bonds, so a formally empty shell has one too.", "In our tests against measurement (in arXiv:1505.05245 and arXiv:2007.11150), r²SCAN put the d states of Zn and Cd 1.6 to 3.2 eV too high.", "Energies are from the Fermi level, and states are counted down to −12 eV, or −17 for Zn 3d. A shell may have gaps between its marks, so its centre is a mean and needn't be a level. Weight in a distant band can pull a mark far out, and the centre too.", "Densities of states are of both spins, and are converged to about 5%, except beside narrow peaks and in dips. Those at the Fermi level are averaged over about 0.1 eV, so beside a steep edge they take in its tail.", "The empty d shell of Ca is projected on for the shares, and not for the counts.", "The d shell of Ca is wide enough to take in part of the neighbours' states, so its weight at the Fermi level can be too high.", "The remaining notes are on the crystal's structure and ground state.", "r²SCAN can give a metal moments that are too large, or that the real one lacks, and can choose the wrong order."], "caution": "Some of these results are doubtful; see the notes after them.", "structure": {"cell": {"a": 22.37, "b": 4.211, "c": 7.837, "beta": 91.87}, "sites": [["Ca", "4i", 0.1031, 0, 0.5225], ["Ca", "4i", 0.1239, 0, 0.0186], ["Ca", "4i", 0.2651, 0, 0.2952], ["Ca", "4i", 0.4936, 0, 0.7705], ["Ni", "2a", 0, 0, 0], ["Zn", "4i", 0.3375, 0, 0.6941]], "relaxed_in": "r²SCAN", "starting_structure": "a calculated one from the Alexandria database"}, "values": {"filled_shells": {"Ni 3d": {"electrons_per_atom": 9.2, "centre_eV": -1.52, "lower_mark_eV": -1.8, "upper_mark_eV": -1.3}, "Zn 3d": {"electrons_per_atom": 10.0, "centre_eV": -7.27, "lower_mark_eV": -7.3, "upper_mark_eV": -7.2}}, "states_at_the_fermi_level_per_eV_per_atom": 0.74, "mean_states_per_eV_per_atom_in_ranges_from_the_fermi_level": {"−1.5 to 0 eV": 0.85, "−0.3 to 0 eV": 0.76, "0 to 0.3 eV": 0.74, "0 to 1.5 eV": 0.96}, "shares_at_the_fermi_level_percent": {"Ca 3d": 57, "Ni 3d": 2, "the rest": 41}, "states_at_the_fermi_level_per_eV_per_atom_of_its_element": {"Ca 3d": 0.58, "Ni 3d": 0.14, "Zn 3d": 0.004}}, "ground_state": {"method": "r²SCAN", "program": "our DFT code", "energy_above_hull_meV_per_atom": 63, "magnetic_order": "ferromagnetic", "kind_of_order_is_decided_in_this_method": false}, "notes_on_the_results": {"notes": ["Within 1.5 eV of the Fermi level the density of states, per eV and atom and averaged over about 0.1 eV, is highest (2.61) at the lower end of that range. Within 1.5 eV of the Fermi level it is lowest (0.41) at −1.05 eV.", "The rest of the states lies in shells that aren't named, such as most elements' outer s, or in no orbital, as between the atoms. At the Fermi level it is so large that the named shells are a poor description. Most metals' empty p shells aren't projected on, so their neighbours' counts and shares take in part of that weight.", "The remaining notes are on the crystal's structure and ground state.", "The magnetic order is undecided, since no order with opposed spins was tried."]}, "run_times": {"this_property": ["Our DFT code, r²SCAN single point with density of states, 2 runs (11 atoms, 405 k-points, 2,304-point k-mesh for the density of states, spin-polarised): 7.2 to 9.6 min each on 16 vCPUs (AMD EPYC).", "Our DFT code, r²SCAN single point with density of states, 2 runs (11 atoms, 405 k-points, 2,304-point k-mesh for the density of states, spin-polarised): 9.7 to 9.8 min each on 32 vCPUs (AMD EPYC).", "Our DFT code, r²SCAN single point with density of states, with its SCF unconverged, 2 runs (11 atoms, 405 k-points, 2,304-point k-mesh for the density of states, spin-polarised): 8.6 to 9.5 min each on 16 vCPUs (AMD EPYC).", "Together these used 20 vCPU-hours.", "Of these, the runs added for the analysis of the shells (methods run: r²SCAN) used 9.4 vCPU-hours.", "Of these, the runs added for the analysis of the Fermi level (methods run: r²SCAN) used 10 vCPU-hours.", "A calculation may also rest on runs that weren't added for it."]}}